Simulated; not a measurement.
{"material": "amorphous In₇₃Al₁₃Sn₈Ga₆ oxide", "nominal_atomic_percent": {"Al": 5.12, "Ga": 2.36, "In": 28.74, "O": 60.63, "Sn": 3.15}, "how_its_cells_were_made": "The learned potential PET-MAD-S 1.6 cooled 6 melts of about 100 atoms (starting temperature 2900 to 3600 K) at 64 to 79 K/ps, with its pressure corrected to DFT's, to 45% of their starting temperature, and then to 300 K in a few ps. VASP, in r²SCAN+rVV10 without spin, then relaxed each glass's atoms and volume at 0 K. Springs kept the hot anions from pairing. So fast a quench leaves more disorder than a real glass has, and the composition may really crystallise or unmix.", "cell": "Number 3 of 6. One cell's values scatter about the glass's.", "atoms_in_the_cell": {"Al": 5, "Ga": 2, "In": 29, "O": 60, "Sn": 3}, "structure": {"method": "A learned potential's quench, last relaxed in r²SCAN+rVV10 by our DFT code.", "cubic_cell_side_angstrom": 10.895, "positions_angstrom": {"Al": [[1.56, 0.35, 8.53], [8.38, 9.36, 4.45], [10.85, 3.14, 9.37], [7.85, 8.76, 7.54], [3.55, 10.52, 6.05]], "Ga": [[2.68, 2.23, 2.71], [4.81, 5.28, 7.67]], "In": [[2.54, 2.66, 6.09], [2.75, 10.62, 0.34], [1.64, 5.68, 2.47], [5.71, 2.47, 1.48], [8.3, 1.57, 3.56], [8.15, 4.25, 7.65], [4.5, 5.09, 0.38], [6.86, 7.19, 2.48], [2.42, 8.49, 3.89], [10.35, 6.62, 4.81], [5.55, 7.89, 5.89], [3.49, 8.25, 8.51], [10.79, 0.99, 0.87], [3.45, 2.59, 9.16], [0.89, 6.37, 10.38], [9.82, 7.51, 1.79], [9.94, 9.49, 9.73], [8.98, 0.93, 7.08], [8.05, 1.81, 10.13], [1.46, 5.43, 7.43], [0.32, 9.03, 6.84], [4.44, 4.98, 3.75], [7.59, 4.8, 4.45], [4.01, 8.01, 1.27], [7.21, 10.06, 0.89], [0.35, 0.23, 4.34], [5.45, 0.1, 8.64], [5.46, 10.77, 3.6], [9.08, 4.38, 1.15]], "O": [[6.68, 2.94, 4.22], [6.91, 0.84, 2.16], [6.04, 6.36, 4.29], [4.71, 0.87, 5.37], [6.62, 7.68, 8.15], [2.91, 4.02, 2.57], [9.31, 2.57, 8.59], [7.45, 10.84, 4.61], [10.81, 8.09, 0.08], [9.03, 0.13, 0.01], [7.55, 10.48, 7.9], [1.35, 2.16, 9.01], [4.6, 9.64, 7.29], [9.23, 3.5, 3.22], [7.46, 3.22, 0.56], [4.3, 9.24, 4.77], [6.31, 0.65, 10.42], [10.03, 0.52, 2.73], [5.14, 2.08, 7.92], [3.25, 4.2, 7.76], [5.37, 5.55, 9.4], [10.84, 5.56, 1.24], [5.68, 6.89, 0.69], [3.38, 6.76, 3.26], [10.03, 9.47, 5.08], [0.77, 3.63, 6.54], [0.83, 10.68, 10.25], [4.12, 6.81, 6.89], [1.88, 9.48, 8.09], [8.36, 8.83, 2.71], [6.25, 4.61, 6.66], [1.87, 9.98, 5.22], [8.17, 6.29, 1.0], [2.18, 6.72, 8.85], [8.31, 5.35, 9.33], [4.25, 3.1, 0.06], [2.7, 9.42, 2.04], [2.74, 6.26, 0.67], [10.23, 2.87, 0.13], [5.65, 4.54, 2.13], [5.72, 9.1, 2.2], [4.29, 1.34, 2.57], [7.59, 2.39, 6.73], [1.84, 1.33, 1.39], [8.73, 6.37, 3.58], [0.28, 4.82, 9.1], [10.69, 0.04, 7.79], [4.14, 3.61, 5.25], [9.52, 8.41, 7.99], [2.53, 0.85, 6.97], [1.48, 2.09, 4.22], [3.37, 0.53, 9.43], [0.57, 7.58, 3.21], [4.03, 9.05, 10.36], [0.69, 5.02, 4.2], [0.8, 7.07, 6.26], [7.59, 8.41, 5.76], [9.21, 4.75, 5.83], [9.86, 1.62, 5.25], [7.89, 8.59, 10.46]], "Sn": [[7.07, 6.77, 9.96], [10.6, 3.45, 4.82], [5.74, 2.54, 6.02]]}}, "density": {"method": "The volume that VASP's r²SCAN+rVV10 gave after the learned potential's quench.", "known_error": "It was 4% from the measured density (root mean square) in 45 oxide glasses and dense films.", "g_per_cm3": 6.32}, "thermal_conductivity": {"method": "Calculated by the harmonic theory of Allen and Feldman, in r²SCAN+rVV10 without spin, by our plane-wave PAW DFT code. That relaxed the cell's atoms again at its volume, to 0.003 eV/Å, and found its force constants by perturbation theory, at 500 eV and Γ. They were interpolated to 4×4×4 wavevectors, with the long-ranged forces of the Born charges. A mode's diffusivity sums its couplings to the others by the heat flux, and we gave that sum's delta function a Gaussian's standard deviation of 1.1 meV, which is four spacings of the lower half of the modes. The modes have Bose–Einstein statistics, and the structure is frozen at every temperature. Anharmonicity, the long free paths of sound waves, any electrons' heat and a film's interfaces are left out.", "known_error": "It usually reads low, and it failed its check on films. For about 55 bulk oxide glasses at room temperature, it gave a median 0.8 of the measured value, and 0.65 to 1.1 for eight in ten. About a quarter of those were measured as diffusivities, which we multiplied by our own heat capacities. For 19 oxide and nitride films the median was 0.8 too, but that range was 0.5 to 1.6, and it predicted the changes between one laboratory's films no better than assuming none. In–Zn and In–Ga–Zn oxides read 0.45 to 0.75, and no oxide of Hf or Zr could be checked. Other temperatures are nearly unchecked, and the cold values can be much lower still, as Si₃N₄'s was at 100 K.", "at_300_k_w_per_m_k": 0.762, "along_x_y_and_z_at_300_k_w_per_m_k": [0.785, 0.761, 0.739], "by_temperature_w_per_m_k": {"100 K": 0.428, "150 K": 0.561, "200 K": 0.653, "250 K": 0.717, "300 K": 0.762, "400 K": 0.816, "500 K": 0.845, "600 K": 0.863}}, "dielectric_response": {"method": "Perturbation theory in r²SCAN+rVV10 by our DFT code, on a shifted 2×2×2 mesh, with the ions' part from the harmonic modes at Γ. One soft mode can dominate that part in a cell.", "known_error": "These weren't themselves checked against measurements. In 356 oxide cells both constants were a median 2% above those of a method in VASP, whose static constant erred by about 25% against measured oxides. That one was 1.6 to 1.8 times too high for five of nine films with much La or Zr, and only 0.4 to 0.6 of the four highest measured constants, those of Nb₂O₅, SrTa₂O₆, LaLuO₃ and a bismuth borate.", "electronic_dielectric_constant": 4.18, "static_dielectric_constant": 15.0, "mean_born_charges_e": {"Al": 2.87, "Ga": 2.91, "In": 3.22, "O": -2.09, "Sn": 4.01}}, "run_times": ["r²SCAN+rVV10 relaxation, perturbation theory with a field and Allen–Feldman sums in our DFT code (99 atoms): 596 s on 16 vCPUs (AMD EPYC)."]}